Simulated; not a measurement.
{"formula": "SrPd2GaSb", "space_group": "P4/nmm", "property": "optical response and colour of a metal", "method": {"name": "r²SCAN", "program": "dft", "known_error": "In our tests on 21 metals, its reflectance near 633 nm missed the measured one by 4 percentage points in the median, but by 19 to 28 in copper, TiN and AuAl₂, and in an earlier test by 38 in VN."}, "notes": ["The spectrum is that of independent particles, without local fields or spin–orbit coupling. The free electrons' damping isn't calculated, but taken as 0.1 eV. The transitions between bands are smeared by 0.1 eV, and their lifetimes, which would smooth peaks and dips, are left out.", "A reflectance is a flat surface's at normal incidence, and the colour is that of its mirror reflection in daylight. They and ε are means over polarisations. The film is free-standing and has that mean ε, and the sunlight is AM1.5G. The sphere is far smaller than the wavelength, and a value for a range is a mean over photon energy.", "The lowest plasmon is taken as the first energy at which ε₁ rises through zero with an ε₂ under 2, or under 5 if that zero is sharp. The strongest peak of energy loss can lie far higher. Over 8 eV ε₁ often grazes zero, so the plasmon can be many eV wide, and another zero could have counted. Its energy hasn't been tested against measurement."], "values": {"unscreened_plasma_energy_of_free_electrons_eV": 4.54, "least_unscreened_plasma_energy_over_polarisations_eV": 4.26, "polarisation_of_plasmon_and_onset": "none, as they are those of the mean ε", "lowest_plasmon_eV": 12.89, "interband_onset_eV": null, "reflectance_percent": {"450 nm": 44, "550 nm": 55, "633 nm": 63, "650 nm": 64}, "permittivity_at_633_nm": {"ε1": -8.1, "ε2": 10}, "interband_ε2": {"0.5 eV": 49, "0.75 eV": 48, "1 eV": 31, "1.25 eV": 20, "1.5 eV": 16, "2 eV": 9.1, "3 eV": 5.9, "5 eV": 6.3}, "plasmonic_quality_−ε1/ε2_at_633_nm": 0.81, "colour_CIELAB": {"L*": 80, "a*": 0, "b*": 13, "C*": 13}, "sunlight_absorbed_by_an_opaque_piece_percent": 38, "daylight_through_a_10_nm_film_percent": 45, "width_of_hyperbolic_range_eV": 0.0, "absorption_of_a_small_sphere_in_water_um2_per_um3": {"400 to 700 nm": 34, "700 to 1350 nm": 6.1}, "mean_interband_ε2_from_800_to_2500_nm": 32}, "structure": {"origin_choice": 2, "cell": {"a": 4.572, "c": 10.345}, "sites": [["Sr", "2c", 0.25, 0.25, 0.2484], ["Pd", "2a", 0.75, 0.25, 0], ["Pd", "2c", 0.25, 0.25, 0.6039], ["Ga", "2b", 0.75, 0.25, 0.5], ["Sb", "2c", 0.25, 0.25, 0.8608]], "relaxed_in": "r²SCAN", "starting_structure": "a calculated one from the Open Quantum Materials Database"}, "ground_state": {"method": "r²SCAN", "program": "dft", "energy_above_hull_meV_per_atom": 59, "magnetic_order": "none"}, "notes_on_the_results": {"notes": ["The free electrons' plasma energy is 4.54 eV (4.7 across c and 4.3 along c). The mean ε₁ first rises through zero at 3.17 eV, but with an ε₂ of 5.6 that is too damped to count as a plasmon. The lowest zero that is sharp, or has little loss, is the plasmon at 12.89 eV.", "The mean ε₂ of the transitions between bands is already over 1 at 0.3 eV, the lowest energy that is looked at, so no onset is given. A clear window, in which it stays under 1 just above the plasmon, is looked for only where the plasmon lies under 5 eV.", "At 633 nm, by axis, ε is −5.4 + 11i across c and −14 + 8.1i along c. Depending on the polarisation, it reflects 56% across c and 78% along c, a contrast of 21 points by the unrounded values.", "Between 0.5 and 5 eV, a small sphere of it in water absorbs with its most prominent peak at 2.69 eV, where its cross-section for each volume is 55 μm² per μm³ and ε is −3.1 + 2.7i for the polarisation that absorbs most. The sphere's plasmon needs ε₁ near −3.5 and a small ε₂.", "From 5.36 eV to 6.51 eV, ε₁ is negative for one polarisation and positive for another, and that is the widest of several such stretches. But to count as hyperbolic it has to be larger in size than ε₂ in both, and no such range is 0.05 eV wide. Within that stretch it comes nearest at 6.28 eV, where ε is −0.39 + 4.4i across c and 0.90 + 4.6i along c."]}, "run_times": {"this_property": ["r²SCAN single point with independent-particle optics (10 atoms, 294 k-points, 147-point k-mesh for the optics, 170 bands, k·p interpolation between the k-points): 1.8 min on 4 vCPUs (AMD EPYC)."]}}